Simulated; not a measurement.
{"material": "amorphous SiO₂/largely crystalline HfO₂ with an oxide layer of 50% Mg and 50% Nb", "family": "dipole layers between amorphous silica and largely crystalline hafnia", "design": {"dopant": "Nb", "codopant": "Mg", "share": 50}, "added_cations_1e14_per_cm2": {"Mg": 3.63, "Nb": 3.63}, "method": "Learned potentials made this structure. NEP89 quenched the two films, and PET-MAD relaxed them, and then, with every mass set to 25 u, melted the middle of the stack at 5000 K, held it at 3200 K for 4.5 ps, cooled it to 1400 K in 9 ps and then to 100 K, and relaxed it. r²SCAN at 500 eV (PAW, Γ point, dipole correction) then relaxed it for up to 12 steps, towards 0.12 eV/Å. Atoms tagged 0 stayed where the potentials put them, and those tagged 2 moved as one body. The undoped stacks' and crystalline oxides' values were calculated beforehand in the DFT code, with the same PAW files. A threshold shift is the vacuum step of a blank, which is the same stack with a layer of HfO₂, less this stack's.", "check_against_measurements": "This method missed its check: for six elements, differences between mean shifts were 0.32 V off, where 0.25 was allowed and predicting no change gives 0.44. That supports a large change's direction, and not its size. The other quantities are unchecked. No measured shift was compared for Nb.", "limits": "There is no silicon channel, gate metal or fixed charge, and the layer was put at the interface by hand. The potentials have no explicit long-range electrostatics. PET-MAD's energies favour large dipoles more than r²SCAN's do, so it probably exaggerates differences between layers. The slab's free faces can set its gap. The melt's height is fixed by an assumed volume for each oxide, which the added thickness mostly repeats.", "note": "This is one small glass. Its step scatters from glass to glass by 0.6 to 1.2 V, depending on the layer, so only the mean of many is a prediction. A state's shares are as the DFT code divides it among the atoms, and another division would give other shares.", "zero_of_the_shifts": "The blank only adds HfO₂ to HfO₂, which should shift nothing, yet its vacuum step lies 0.26 ± 0.05 V from that of the stack with no layer, for an unknown cause. So the zero of these shifts is unsure by about that much, and those from the blank were mostly more negative than the measured ones. This layer's mean shift is negative from the blank and positive from the stack with no layer, so the calculation doesn't show which way it moves a threshold.", "threshold_shift_of_all_cells_V": {"mean": -0.062, "standard_error": 0.082, "cells": 128, "mean_from_the_stack_with_no_layer": 0.203}, "r2SCAN": {"vacuum_step_hafnia_less_silica_eV": -2.304, "slab_gap_eV": 2.789, "highest_filled_state_shares": {"O": 0.95, "Si": 0.03, "Hf": 0.0, "Nb": 0.0, "Mg": 0.02}, "lowest_empty_state_shares": {"O": 0.28, "Si": 0.01, "Hf": 0.04, "Nb": 0.67, "Mg": 0.0}, "threshold_shift_V": 0.66, "largest_force_left_eV_per_angstrom": 0.336, "dopants": {"Mg": {"effective_coordination_number": 4.12, "oxygen_bond_angstrom": 1.978, "share_of_its_oxygens_on_Si": 0.47, "share_of_its_oxygens_on_Hf": 0.4}, "Nb": {"effective_coordination_number": 4.55, "oxygen_bond_angstrom": 1.923, "share_of_its_oxygens_on_Si": 0.29, "share_of_its_oxygens_on_Hf": 0.57}}, "Si_O_Si_bridges": 40, "oxygens_on_one_Si": 16, "O_O_bonds": 0}, "structure_from_the_learned_potentials": {"cell_angstrom": [10.5, 10.5, 29.0], "elements": "O Si Si O O Si Si O O Si O O Si O O O O O Si O O O O O O O O O Si O O Si O O O Si Si O O O Si O O O Si O O Si O O Si Si Si O Si O O O O Si O O Si Si Si O Si Si O O O O O O Hf O Hf Hf O O O O Hf Hf O Hf O O O O O O Hf Hf O O Hf Hf O O Hf O O Hf Hf O O O O Hf Hf O O Hf O O Hf O O O O O Hf O O Hf O Hf O Hf O O O O Hf O O O Hf O O O O Hf O Nb Mg Nb O O O Nb O O Mg O O O O Nb O Mg O O O Mg", "tags": "0111010000010110100011110101010100000000111101111010001110010101110110011122112221212211122212112211221222211112112111221212121112222212112211211111111111111111111111", "positions_angstrom": [[0.079, 10.281, 7.729], [9.926, 2.698, 10.42], [7.362, 6.448, 9.792], [0.758, 3.468, 9.832], [1.404, 2.57, 7.525], [7.094, 3.548, 9.108], [5.028, 10.358, 7.093], [2.867, 2.865, 5.415], [10.083, 4.404, 7.749], [9.795, 4.608, 6.137], [2.537, 8.238, 8.498], [8.541, 3.272, 9.816], [1.362, 2.436, 5.904], [4.725, 8.138, 10.526], [2.518, 9.864, 10.454], [9.0, 10.304, 5.57], [6.673, 7.718, 8.997], [5.268, 10.115, 8.672], [1.043, 3.939, 8.325], [8.203, 4.44, 5.786], [8.832, 9.089, 9.113], [4.365, 6.083, 12.328], [1.31, 3.895, 16.29], [0.424, 8.384, 10.234], [4.459, 1.349, 6.79], [6.547, 9.271, 13.228], [0.972, 0.906, 5.513], [2.466, 7.189, 10.966], [0.024, 10.211, 6.092], [1.379, 9.369, 17.735], [4.045, 9.175, 6.56], [5.539, 2.414, 11.606], [6.815, 3.069, 7.569], [0.403, 8.743, 5.57], [2.076, 5.134, 7.93], [9.358, 0.05, 8.781], [3.682, 5.298, 8.152], [0.218, 3.483, 5.377], [10.279, 6.094, 5.688], [7.656, 1.917, 5.45], [4.014, 6.692, 10.907], [1.458, 0.612, 12.789], [7.024, 6.346, 11.321], [5.35, 3.609, 12.652], [0.621, 7.326, 6.31], [4.053, 5.539, 9.722], [6.509, 1.291, 12.252], [2.006, 8.388, 10.001], [6.828, 9.775, 10.712], [2.228, 7.192, 6.1], [5.287, 9.531, 14.158], [4.264, 2.882, 6.261], [7.805, 0.562, 6.315], [8.265, 0.832, 7.86], [7.263, 10.334, 12.179], [6.019, 2.873, 10.122], [6.9, 5.136, 8.963], [6.435, 10.212, 6.311], [4.238, 3.925, 7.518], [1.314, 9.591, 16.099], [4.31, 6.599, 7.399], [8.984, 6.558, 9.632], [3.308, 7.849, 7.109], [0.616, 3.626, 13.253], [9.839, 7.817, 9.19], [9.879, 1.095, 9.964], [7.058, 3.302, 5.998], [5.886, 8.948, 9.7], [2.178, 3.476, 13.039], [5.545, 3.432, 5.382], [0.199, 7.421, 7.895], [10.118, 3.091, 12.011], [9.556, 5.836, 17.893], [0.223, 0.218, 15.614], [4.054, 3.716, 22.097], [0.172, 3.719, 23.572], [5.588, 8.952, 19.493], [5.656, 5.398, 19.454], [5.469, 5.471, 21.614], [2.94, 5.466, 21.809], [2.614, 0.215, 23.62], [6.795, 3.648, 19.853], [6.718, 1.966, 23.198], [0.427, 5.702, 19.408], [8.191, 5.467, 21.81], [6.718, 8.965, 23.198], [9.947, 1.579, 17.979], [4.523, 5.798, 17.613], [7.0, 7.118, 16.475], [7.863, 7.215, 23.622], [5.423, 3.719, 23.57], [5.467, 1.969, 21.612], [1.391, 6.027, 15.522], [1.469, 8.964, 23.199], [6.86, 7.217, 19.524], [9.596, 3.693, 19.857], [1.468, 5.465, 23.2], [4.055, 7.217, 22.099], [1.556, 3.917, 19.36], [5.934, 5.456, 14.604], [1.468, 1.966, 23.198], [0.173, 0.219, 23.571], [3.262, 5.893, 15.087], [9.306, 3.716, 22.098], [9.305, 7.218, 22.098], [0.172, 7.221, 23.574], [0.218, 1.97, 21.614], [7.293, 1.945, 18.02], [9.496, 0.132, 19.991], [8.222, 0.143, 18.434], [4.164, 1.416, 15.919], [2.941, 8.965, 21.81], [4.286, 3.718, 19.415], [8.29, 3.727, 18.317], [7.864, 0.215, 23.62], [9.164, 3.376, 16.451], [2.983, 0.09, 18.404], [4.681, 1.231, 17.773], [2.613, 7.213, 23.622], [2.94, 1.968, 21.809], [6.946, 9.144, 17.964], [8.19, 8.967, 21.81], [2.949, 4.037, 17.734], [2.614, 3.716, 23.623], [1.894, 5.867, 17.608], [9.304, 0.217, 22.096], [0.41, 5.095, 14.011], [5.738, 1.936, 19.483], [3.951, 9.802, 13.236], [4.053, 0.217, 22.097], [5.422, 0.221, 23.57], [0.219, 5.471, 21.615], [8.19, 1.968, 21.808], [5.422, 7.22, 23.573], [0.283, 8.942, 19.511], [0.219, 8.97, 21.614], [1.566, 0.248, 19.834], [2.04, 1.963, 17.8], [6.719, 5.465, 23.199], [5.469, 8.97, 21.615], [4.416, 7.102, 20.005], [3.964, 3.335, 16.104], [7.864, 3.715, 23.622], [0.648, 2.063, 19.543], [5.534, 0.408, 14.989], [8.058, 7.252, 18.03], [3.131, 7.21, 18.495], [2.991, 0.291, 11.97], [1.224, 8.092, 15.474], [7.127, 5.279, 18.042], [1.548, 7.362, 19.649], [5.239, 6.524, 15.815], [4.068, 8.895, 18.155], [4.928, 8.246, 15.096], [3.701, 4.571, 13.418], [9.529, 7.249, 19.997], [8.78, 10.466, 12.564], [6.805, 0.227, 19.865], [9.35, 8.817, 17.986], [0.187, 2.405, 16.262], [2.762, 10.467, 16.033], [6.185, 5.384, 12.627], [0.059, 2.443, 14.344], [4.05, 1.713, 11.4], [4.284, 0.249, 20.006], [10.198, 0.586, 13.589]]}, "structure_after_r2SCAN": {"cell_angstrom": [10.5, 10.5, 29.0], "elements": "O Si Si O O Si Si O O Si O O Si O O O O O Si O O O O O O O O O Si O O Si O O O Si Si O O O Si O O O Si O O Si O O Si Si Si O Si O O O O Si O O Si Si Si O Si Si O O O O O O Hf O Hf Hf O O O O Hf Hf O Hf O O O O O O Hf Hf O O Hf Hf O O Hf O O Hf Hf O O O O Hf Hf O O Hf O O Hf O O O O O Hf O O Hf O Hf O Hf O O O O Hf O O O Hf O O O O Hf O Nb Mg Nb O O O Nb O O Mg O O O O Nb O Mg O O O Mg", "tags": "0111010000010110100011110101010100000000111101111010001110010101110110011122112221212211122212112211221222211112112111221212121112222212112211211111111111111111111111", "positions_angstrom": [[0.079, 10.281, 7.729], [9.865, 2.673, 10.343], [7.353, 6.433, 9.848], [0.715, 3.457, 9.824], [1.404, 2.57, 7.525], [7.035, 3.548, 9.096], [5.028, 10.358, 7.093], [2.867, 2.865, 5.415], [10.083, 4.404, 7.749], [9.795, 4.608, 6.137], [2.537, 8.238, 8.498], [8.466, 3.208, 9.773], [1.362, 2.436, 5.904], [4.637, 8.042, 10.447], [2.656, 9.731, 10.7], [9.0, 10.304, 5.57], [6.664, 7.682, 9.014], [5.268, 10.115, 8.672], [1.043, 3.939, 8.325], [8.203, 4.44, 5.786], [8.803, 9.095, 9.101], [4.197, 6.084, 12.334], [0.583, 3.857, 16.156], [0.428, 8.507, 10.184], [4.459, 1.349, 6.79], [6.012, 9.299, 13.231], [0.972, 0.906, 5.513], [2.349, 7.07, 10.876], [0.024, 10.211, 6.092], [0.637, 9.25, 17.583], [4.045, 9.175, 6.56], [5.175, 2.46, 11.448], [6.815, 3.069, 7.569], [0.403, 8.743, 5.57], [2.076, 5.134, 7.93], [9.358, 0.05, 8.781], [3.682, 5.298, 8.152], [0.218, 3.483, 5.377], [10.279, 6.094, 5.688], [7.656, 1.917, 5.45], [3.916, 6.629, 10.873], [1.038, 0.611, 12.519], [6.943, 6.281, 11.365], [5.082, 3.606, 12.551], [0.621, 7.326, 6.31], [4.049, 5.463, 9.726], [5.888, 1.178, 12.138], [2.012, 8.372, 10.008], [6.704, 9.662, 10.747], [2.228, 7.192, 6.1], [4.904, 9.6, 14.322], [4.264, 2.882, 6.261], [7.805, 0.562, 6.315], [8.265, 0.832, 7.86], [6.809, 10.327, 12.204], [5.902, 2.89, 10.065], [6.915, 5.14, 8.98], [6.435, 10.212, 6.311], [4.238, 3.925, 7.518], [0.672, 9.488, 15.96], [4.31, 6.599, 7.399], [8.982, 6.607, 9.725], [3.308, 7.849, 7.109], [0.376, 3.501, 13.202], [9.833, 7.842, 9.189], [9.868, 1.066, 9.965], [7.058, 3.302, 5.998], [5.809, 8.885, 9.67], [1.961, 3.29, 13.152], [5.545, 3.432, 5.382], [0.199, 7.421, 7.895], [9.966, 3.014, 11.922], [8.77, 5.666, 17.781], [-0.39, 0.106, 15.44], [3.218, 3.603, 21.929], [-0.664, 3.605, 23.404], [4.8, 8.847, 19.345], [4.876, 5.308, 19.292], [4.633, 5.358, 21.446], [2.104, 5.352, 21.641], [1.778, 0.101, 23.452], [6.002, 3.566, 19.678], [5.882, 1.852, 23.03], [-0.346, 5.576, 19.257], [7.355, 5.353, 21.642], [5.882, 8.851, 23.03], [9.158, 1.385, 17.779], [3.827, 5.795, 17.444], [6.446, 7.077, 16.278], [7.027, 7.101, 23.454], [4.587, 3.606, 23.402], [4.631, 1.855, 21.444], [0.847, 5.964, 15.364], [0.633, 8.85, 23.031], [6.065, 7.092, 19.385], [8.763, 3.542, 19.685], [0.632, 5.351, 23.032], [3.219, 7.103, 21.931], [0.737, 3.792, 19.196], [5.343, 5.283, 14.623], [0.632, 1.852, 23.03], [-0.663, 0.105, 23.403], [2.729, 5.871, 14.96], [8.47, 3.602, 21.93], [8.469, 7.104, 21.93], [-0.664, 7.107, 23.406], [-0.618, 1.856, 21.446], [6.5, 1.866, 17.854], [8.676, 0.033, 19.82], [7.41, 0.054, 18.239], [3.582, 1.248, 15.676], [2.105, 8.852, 21.642], [3.48, 3.635, 19.266], [7.498, 3.656, 18.109], [7.028, 0.101, 23.452], [8.468, 3.245, 16.276], [2.218, 0.018, 18.245], [3.831, 1.208, 17.63], [1.777, 7.099, 23.454], [2.104, 1.854, 21.641], [6.166, 9.006, 17.854], [7.354, 8.853, 21.642], [2.177, 3.863, 17.577], [1.778, 3.602, 23.455], [1.212, 5.757, 17.451], [8.468, 0.103, 21.928], [0.049, 5.0, 13.794], [4.948, 1.85, 19.306], [3.597, 10.484, 13.639], [3.218, 0.103, 21.929], [4.586, 0.107, 23.402], [-0.616, 5.357, 21.447], [7.355, 1.854, 21.64], [4.586, 7.106, 23.405], [-0.504, 8.85, 19.336], [-0.617, 8.856, 21.446], [0.763, 0.143, 19.669], [1.157, 1.88, 17.638], [5.883, 5.351, 23.031], [4.633, 8.856, 21.447], [3.603, 6.995, 19.852], [3.243, 3.149, 15.965], [7.028, 3.601, 23.454], [-0.208, 1.924, 19.375], [5.283, 0.257, 15.4], [7.311, 7.158, 17.906], [2.347, 7.129, 18.337], [2.716, 0.528, 11.998], [0.636, 8.005, 15.308], [6.308, 5.18, 17.832], [0.742, 7.255, 19.478], [4.594, 6.45, 15.711], [3.292, 8.812, 18.015], [4.343, 8.214, 14.977], [3.445, 4.538, 13.361], [8.722, 7.148, 19.828], [8.266, 10.576, 12.69], [6.001, 0.142, 19.687], [8.587, 8.714, 17.813], [-0.484, 2.3, 16.151], [2.11, 10.377, 15.971], [5.98, 5.36, 12.658], [-0.318, 2.354, 14.24], [3.611, 1.96, 11.153], [3.486, 0.151, 19.852], [9.847, 0.549, 13.463]]}, "run_times": ["melt and quench of 2 cells with the learned potential PET-MAD, 64 runs (166 atoms): 3,460 to 5,289 s each on 4 vCPUs (AMD EPYC).", "r²SCAN relaxation, 128 runs (166 atoms): 103 to 1,461 s each on 16 vCPUs (AMD EPYC, Intel Xeon).", "HSE06 single point, 4 runs (166 atoms): 423 to 511 s each on 16 vCPUs (AMD EPYC)."]}